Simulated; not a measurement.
{"formula": "C22H34Cu2I2O4S4", "space_group": "C2/m", "property": "point defect", "of": {"defect": "S vacancy"}, "method": {"name": "r²SCAN+rVV10 supercell at one k-point, searched from several starting structures in PBEsol, corrected for its size, and set against HSE06's band edges", "program": "VASP 6.6.1, with our DFT code for the band edges and the permittivity, and pydefect 0.10.1 for the correction", "known_error": "Seven anion vacancies' levels were 0.6 eV from measured ones on average; formation energies were 0.5 eV off for Schottky and Frenkel pairs, nearly all in halides, and a like calculation of neutral oxygen vacancies was 0.8 eV off."}, "notes": ["Charges from +2 to −2 were calculated, in a supercell of 136 atoms whose images lie 10.2 Å apart. There, at one mean-value k-point, away from Γ, VASP relaxed 15 defect structures with PBEsol, and then, with r²SCAN+rVV10, the best at each charge that the defect held. A relaxation stops, often at its first step in the second functional, once it is predicted to gain under 4 meV more in the first or 8 meV in the second, and that gain is counted. One that runs out of steps may have up to 50 meV left. The size correction (after Kumagai and Oba) uses a static permittivity of 3.4 to 3.9 by axis.", "Only the nearest neighbours are listed, so longer bonds may be left out.", "The remaining notes are on the crystal's structure and ground state.", "r²SCAN binds monovalent Cu in halides too weakly against divalent Cu and the metal, by 0.3 to 0.5 eV for each Cu atom in our tests against measurement. So it makes the real CuCl, CuBr and CuI unstable, and halides with less Cu too stable.", "r²SCAN+rVV10 puts Cu's and Ag's filled d levels too high, so such a compound's gap is typically 0.6 to 1.1 eV too narrow, and can close."], "caution": "Some of these results are doubtful; see the notes after them.", "structure": {"cell": {"a": 8.159, "b": 18.673, "c": 9.286, "beta": 106.4}, "sites": [["Cu", "4i", 0.1692, 0, 0.5552], ["H", "4g", 0, 0.3685, 0], ["H", "8j", 0.0825, 0.1491, 0.1324], ["H", "8j", 0.0846, 0.3668, 0.7806], ["H", "8j", 0.102, 0.4439, 0.6772], ["H", "8j", 0.0769, 0.1559, 0.627], ["H", "8j", 0.1932, 0.1954, 0.0208], ["H", "8j", 0.2156, 0.2389, 0.3716], ["H", "8j", 0.159, 0.2628, 0.7567], ["H", "8j", 0.2095, 0.1305, 0.8027], ["C", "4g", 0, 0.4267, 0], ["C", "8j", 0.01, 0.4624, 0.8708], ["C", "8j", 0.0252, 0.418, 0.7414], ["C", "8j", 0.0806, 0.1972, 0.0637], ["C", "8j", 0.2361, 0.265, 0.272], ["C", "8j", 0.2087, 0.1578, 0.6984], ["O", "8j", 0.086, 0.2608, 0.1493], ["S", "8j", 0.1765, 0.3974, 0.4017], ["I", "4i", 0.0266, 0, 0.2598]], "relaxed_in": "r²SCAN+rVV10", "starting_structure": "a measured one from the Crystallography Open Database"}, "values": {"stable_charges": null, "transition_levels": null, "formation_energy_with_fermi_level_at_valence_band_top_eV": null, "formation_energy_with_fermi_level_in_mid_gap_eV": null}, "ground_state": {"method": "r²SCAN+rVV10", "program": "our DFT code", "energy_above_hull_meV_per_atom": 147, "magnetic_order": "none"}, "notes_on_the_results": {"notes": ["The band edges are HSE06's, by our DFT code, 3.6 eV apart. Aligned by the mean electrostatic potential, HSE06's valence-band top lies 0.68 eV below r²SCAN+rVV10's, and its conduction-band bottom 0.36 eV above r²SCAN+rVV10's, whose gap is 2.54 eV with the supercell's settings. These values leave out spin–orbit coupling, which narrows the ground state's gap by 0.05 eV. Unless it is said below, a deep level stays put while those edges move, so its depth changes by that edge's shift.", "The defect's levels aren't settled, since at a charge of +2 and +1 a run didn't finish or didn't settle, and at a charge of −2 the whole cell rearranged. Started from the same rearrangement, the perfect supercell gains nothing that matters in PBEsol, so the rearrangement is the defect's own, and reaches too far for this cell.", "The study goes on without counting those runs of the defect, so none of the numbers below is settled. That leaves no calculated state at a charge of +2 and +1, though one there may be stable. It may lie far lower, so any formation energy below may be far too high, and any charge beyond those that were calculated is a guess. The states that are counted give no level in the gap.", "At a charge of 0, one H atom nearby moves 1.5 Å towards the site, and then has 1 C at 1.10 Å, while 3 other H atoms move 0.9 to 1.2 Å, and two C have formed a bond of 1.55 Å.", "Formation energy, not settled: 0.42 eV with the Fermi level in mid-gap (0.42 eV at the valence-band top and 0.42 eV at the conduction-band bottom), with a chemical potential, counted from the element at 0 K, of −0.07 eV for S, in equilibrium with elemental C, solid CH₄ from the Materials Project, solid CuS₂ from the Materials Project and solid Cu₃I₄ from OQMD. By these energies the crystal can't form from H₂, I₂ and O₂ at 1000 K and 1 bar (−0.71 eV for H, −1.06 eV for I and −1.10 eV for O), so, of the growths that its competing phases allow, the one that needs the least of those gases is taken, whether or not it is the best. Under the conditions that favour it least, it costs 0.07 eV more. These energies put the crystal 147 meV per atom above its competing phases of other formulas, so it is taken as level with them, which narrows the chemical potentials' range or fixes them.", "At a charge of +2, +1 and −2 at least one starting structure didn't settle, or rearranged the whole cell, and is left out.", "These further numbers aren't settled. Another state at a charge of −2 isn't counted, since the whole cell rearranged. If it is counted, then by r²SCAN+rVV10's own states, at 0, −1 and −2, (0/−2) lies 0.53 eV below the conduction-band bottom."]}, "run_times": {"this_property": ["Our DFT code, r²SCAN single point, 2 runs (68 atoms): 10 s (20 k-points) and 17 s (60 k-points) on 16 vCPUs (AMD EPYC).", "Our DFT code, r²SCAN single point with band energies, 4 runs (68 atoms): from 12 s (20 k-points, bands at 10 k-points) to 24 s (20 k-points, bands at 31 k-points) on 16 vCPUs, summing to 70 s.", "Our DFT code, HSE06 single point with band energies (68 atoms, 20 k-points, bands at 1 k-point): 4.9 min on 32 vCPUs (Intel Xeon).", "Our DFT code, r²SCAN DFPT Γ-point phonons, permittivity and Born charges with their ground state (68 atoms, 24 k-points, further k-points of its own for the field's response): 6.0 min on 16 vCPUs (Intel Xeon).", "pydefect, finite-size charge corrections, 14 runs: 2 to 3 s each on 4 vCPUs, summing to 32 s.", "Its runs, timed or not, include those on the perfect crystal, and any on an element, but not those behind its hull of competing phases."]}}